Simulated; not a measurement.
{"title": "A matched pair for the selective deposition of HfO₂: HfCp(NMe₂)₃, with no inhibitor, on W(110) and on Si₃N₄", "precursor": "HfCp(NMe₂)₃ [(cyclopentadienyl)tris(dimethylamido)hafnium]", "series": ["Selective deposition: each precursor, with no inhibitor, on two surfaces. The first is bare W(110), and the second is amorphous Si₃N₄ with 4.3 NH₂ and 4.3 NH per nm²"], "method": "Plane-wave PAW DFT, on periodic slabs. Learned potentials quenched any glass and proposed the poses and paths, and r²SCAN+rVV10 refined the lowest, so it gives the structures, bond lengths and charges. The other functionals' energies are single points on those structures, with hybrids only where the slab has a gap. A lower pose or path may exist, and only a few sorts of first reaction were searched.", "known_errors": "Such calculations failed our test of whether they predict a measured selectivity. A kinetic rule, which we fixed beforehand, turned their energies into a call of growth on one surface, on the other, or with no selectivity. It was right for 22 of 50 published cases (44%), where always saying “no selectivity” is right for 25. Of the 25 selective cases it got 6 and had 3 backwards, and it called 9 of the other 25 selective. Where all the functionals agreed it was right for 19 of 38. On 24 further cases it got 11, as does that same guess. This tests the slabs, the energies and that rule together, and says nothing of any one energy's accuracy. The simpler comparisons of rates that are given here weren't tested themselves, and neither they nor the methods' agreement should be read as a forecast of whether or where a film grows. Each surface is one small, ideal patch, which is taken to stay as it is. A rate is that of the most reactive site that was found, however scarce, so a face with few such sites can seem as reactive as one with many. Steps, grain boundaries, dirt, later reactions, the precursor's decomposition in the gas and the growth of nuclei are left out, so a ratio of first steps' rates isn't a film's selectivity. This method's transition states missed our check against measurements: r²SCAN+rVV10 put 18 of 19, mostly of small molecules on silicon and metals, lower against the gas than experiments do, and was off by 0.38 eV on average (76% of their mean size, or 3.7 decades in a rate at 250 °C), and rev-vdW-DF2 by 0.30 eV (59%). A second check judged r²SCAN+rVV10's mean errors by pass marks that we fixed beforehand. Its measurements are mostly of small molecules, and its desorptions mostly of weakly bound ones, near 200 K. The 55 free-energy barriers to desorption from metals were 22% off, mostly too high, which passes, but is no better than guessing one value for all (rev-vdW-DF2 was 30% off, mostly too low, and misses). Without Au and Ag r²SCAN+rVV10's error is 32%, which would miss. The 31 on bare oxides and graphite were 18% off, which passes (rev-vdW-DF2 was 29% off, and misses). The 20 prefactors of desorption were 1.5 decades off, mostly too high, which only just passes, but is no better than guessing one value for all. The 16 free-energy barriers to a first reaction on metals were 26% off, mostly too low, which misses (rev-vdW-DF2 was 26% off, mostly too low, and misses). The 14 free-energy barriers to a layer's decomposition on metals were 51% off, mostly too high, which misses, and is no better than guessing one value for all (rev-vdW-DF2 was 50% off, and misses). The worst was four times too high, in a perfect layer that left its fragments no free site, and 3 more layers gave no value. The 10 chances that a precursor reacts at a collision were 4.2 decades off, too high in 8, which misses, and is no better than guessing one value for all (rev-vdW-DF2 was 4.0 decades off, too high in 8, and misses). About half of those references are our estimates from the dose that saturates a face, whereas the calculation is for its best site. The 12 chances that H₂ or CH₄ reacts at a collision with a metal were 1.6 decades off, too high in 12, which passes (rev-vdW-DF2 was 1.0 decades off, too high in 10, and passes). The 43 full layers' densities were 27% off, which misses. On metals the outcome was right for 42 of 43 molecules that react on heating, and 18 of 27 that leave whole, which misses. Another 5 of its slowest cases hadn't ended. No rate was checked for a precursor of Mo, Ru or Hf, on a native oxide, or for any precursor on a layer. The Si₃N₄ slab isn't in its lowest form. The values here count from the slab as it was prepared, unless they say otherwise.", "definitions": "Energies are electronic ones, in eV, with no zero-point term. A binding energy, a top and a reaction energy count from the surface and the molecule apart, and are negative where they lie lower. A reaction's top is its highest saddle, or what stands in for one, and its products may lie higher still. Its barrier is that top above the whole molecule's bound state, as it's given. No barrier was searched between that state and the gas or a path's start, so the desorption barrier is taken as the binding's size. A reaction's values are those of the site where its path was followed, and its product may lie lower at another. A table of the fastest reaction's rates takes each method's own fastest at each temperature. A star marks what is bound to the surface, and ·H a molecule or ligand that has taken up a hydrogen.", "rates": {"about": "Rates are by transition-state theory, from each named method's energies on r²SCAN+rVV10's structures, with a value for each temperature. The spread is the range of the methods' logarithms. rev-vdW-DF2 and optB88-vdW are close kin, so their agreement shows little. Gases are ideal, with their translation, rigid rotation, symmetry number and spin. Calculated vibrations are r²SCAN+rVV10's harmonic ones, of the whole molecule and of the surface's light atoms that it engages. A small imaginary one counts as real, and any under 50 cm⁻¹ is raised to that. Estimated vibrations come from a rule of ours, which turns a gas's rigid motions into soft vibrations and is fitted to calculated ones, so their prefactors are only typical ones. On 919 calculated states, most of them outside that fit, it misses the free energy's thermal part by 12% on average (about 13-fold in a rate at 280 °C), and by far more with bulky ligands, so it's shifted to match a like calculated state where there is one. Every site is taken to cover 0.2 nm², to match the calculated one, to ignore its neighbours and to trap each molecule that strikes it while it's empty. Desorption follows from that by detailed balance. “At once” marks a constant over kT/h, about 10¹³ s⁻¹, where this theory fails and no spread is given. A reaction's rate is how fast an unreacted site is converted for good, if that were its only reaction. A product can fall back until its by-product leaves, or until a further step uses it up, which is assumed to take a second. Only the time that a site spends unreacted is counted, so a rate can exceed that step's. An H atom that splits off an arriving molecule on a metal is assumed not to return. The rate includes the wait for a molecule, so it can't exceed the collisions, and methods that all reach that limit may still differ on the barrier. Tunnelling, other conformers and a weakly bound molecule's free gliding are left out, so the spread isn't the whole error. These are single steps on an ideal face, and not rates of growth.", "celsius": [150, 250, 350], "pressures_Pa": {"precursor": 10}}, "surfaces": {"W(110)": {"is": "bare W(110)", "work_function_eV": {"r²SCAN+rVV10": 4.99}}, "Si₃N₄": {"is": "amorphous Si₃N₄ with 4.3 NH₂ and 4.3 NH per nm²", "note": "This is one patch of 1.2 nm² of one glass, whose sites differ from each other and from other patches'. Its top has tetrahedra that share an edge, which may be unusually reactive.", "slab's_band_edges_from_the_vacuum_eV": {"r²SCAN+rVV10": {"highest_filled": -4.53, "lowest_empty": -0.76}, "HSE06-D3(BJ)": {"highest_filled": -5.15, "lowest_empty": -0.75}}}}, "precursor_on_the_clean_surfaces": {"W(110)": {"cell": "1.13 nm², 64 atoms before the gas, 3×3 k-points and 510 eV", "doubts": ["Some of these results are doubtful; see the notes after them."], "whole_molecule": {"held_by": "3 bonds between its Hf and the face's W, 7 bonds between its C and the face's W and 2 bonds between its N and the face's W", "shortest_distances_Å": {"its Hf to the face's W": 2.91, "its C to the face's W": 2.22, "its N to the face's W": 2.3}, "its_most_stretched_bond": "Hf–C, by 90%", "bader_charge_of_the_bound_molecule_e": -1.34, "binding_energy_eV": {"r²SCAN+rVV10": -4.46, "rev-vdW-DF2": -3.85, "optB88-vdW": -3.6, "spread": "0.86 eV (19%)"}, "vibrations": "calculated", "desorption": {"log10_prefactor_per_second_at_250_C": 22.3, "log10_rate_constant_per_second": {"r²SCAN+rVV10": [-31.5, -21.2, -14.2], "rev-vdW-DF2": [-24.2, -15.3, -9.3], "optB88-vdW": [-21.2, -12.9, -7.2], "spread": [10.3, 8.3, 7.0]}}}, "fastest_reaction_by_r²SCAN+rVV10_at_250_C": {"equation": "HfCp(NMe₂)₃ → C₁₁H₂₂HfN₃* + H*, by C–H scission", "doubts": ["Its top is the highest structure on the lowest way through all that DFT's search calculated, and may be no true saddle.", "Some of these results are doubtful; see the notes after them."], "sort": "scission of one of its C–H bonds", "lengths_at_its_top_Å": {"C–H, parting": 1.48}, "bader_charge_of_the_gas's_atoms_at_its_end_e": -2.16, "barrier_eV": {"r²SCAN+rVV10": 0.51, "rev-vdW-DF2": 0.52, "optB88-vdW": 0.62, "spread": "0.11 eV (22%)"}, "vibrations": "calculated", "log10_prefactor_per_second_at_250_C": 12.9, "notes_on_the_results": {"doubts": ["An approximate top stands in for its transition state, so its rate is rough.", "On its path the molecule comes near its periodic image, so the values include that contact."]}}, "log10_rate_of_the_fastest_reaction_per_site_per_second": {"r²SCAN+rVV10": [4.1, 4.1, 4.0], "rev-vdW-DF2": [4.1, 4.1, 4.0], "optB88-vdW": [4.1, 4.1, 4.0], "spread": [0.0, 0.0, 0.0]}, "other_reactions": [{"equation": "HfCp(NMe₂)₃ → Hf(C₅H₅)(NMe₂)₂* + NMe₂*", "doubts": ["Some of these results are doubtful; see the notes after them."], "notes_on_the_results": {"doubts": ["On its path the molecule comes near its periodic image, so the values include that contact.", "Its reaction energy is that of a lower form of the product, to which no way was calculated."]}}, {"equation": "HfCp(NMe₂)₃ → Hf(NMe₂)₃* + C₅H₅*", "no_result": "DFT followed it, but its top, its product or its rate was unsound, so its values are left out. As calculated it wasn't clearly faster than those that are given, though it might be."}], "notes_on_the_results": {"doubts": ["The bound molecule comes within 2.2 Å of its periodic image, so its energy includes that contact.", "The bound molecule has a bond far longer than in the gas (Hf–C, by 90%), so it's only loosely called whole. Its binding, and the barriers that count from it, are those of a molecule that has already opened or partly come apart."]}}, "Si₃N₄": {"cell": "1.16 nm², 105 atoms before the gas, 1×1 k-points and 510 eV", "doubts": ["Some of these results are doubtful; see the notes after them."], "whole_molecule": {"held_by": "1 hydrogen bond between its N and the face's H", "shortest_distances_Å": {"its N to the face's H": 2.15}, "bader_charge_of_the_bound_molecule_e": 0.0, "binding_energy_eV": {"r²SCAN+rVV10": -1.09, "rev-vdW-DF2": -0.96, "optB88-vdW": -1.28, "HSE06-D3(BJ)": -1.22, "ωB97M-V": -1.21, "spread": "0.32 eV (29%)"}, "vibrations": "calculated", "desorption": {"log10_prefactor_per_second_at_250_C": 19.2, "log10_rate_constant_per_second": {"r²SCAN+rVV10": [7.5, 9.8, 11.3], "rev-vdW-DF2": [9.1, 11.1, 12.3], "optB88-vdW": [5.3, 8.0, 9.8], "HSE06-D3(BJ)": [6.1, 8.6, 10.3], "ωB97M-V": [6.1, 8.6, 10.3], "spread": [3.8, 3.1, 2.5]}}}, "fastest_reaction_by_r²SCAN+rVV10_at_250_C": {"equation": "N–H* + HfCp(NMe₂)₃ → N–Hf(C₅H₅)(NMe₂)₂* + HNMe₂", "sort": "exchange of its NMe₂ with the face's N–H", "lengths_at_its_top_Å": {"N–H, parting": 1.25, "H–N, forming": 1.35, "Hf–N, forming": 2.56}, "barrier_eV": {"r²SCAN+rVV10": 0.61, "rev-vdW-DF2": 0.66, "optB88-vdW": 0.67, "HSE06-D3(BJ)": 0.62, "ωB97M-V": 0.67, "spread": "0.06 eV (10%)"}, "reaction_energy_with_the_by_product_in_the_gas_eV": {"r²SCAN+rVV10": -0.83, "rev-vdW-DF2": -0.72, "optB88-vdW": -0.96, "HSE06-D3(BJ)": -1.06, "ωB97M-V": -1.0, "spread": "0.34 eV (41%)"}, "desorption_barrier_of_the_by_product_eV": {"r²SCAN+rVV10": 0.34, "rev-vdW-DF2": 0.2, "optB88-vdW": 0.33, "HSE06-D3(BJ)": 0.26, "ωB97M-V": 0.4, "spread": "0.20 eV (59%)"}, "vibrations": "calculated", "log10_prefactor_per_second_at_250_C": 11.1}, "log10_rate_of_the_fastest_reaction_per_site_per_second": {"r²SCAN+rVV10": [1.5, 0.4, -0.4], "rev-vdW-DF2": [-0.6, -1.3, -1.8], "optB88-vdW": [3.0, 1.6, 0.7], "HSE06-D3(BJ)": [2.8, 1.5, 0.6], "ωB97M-V": [2.2, 1.0, 0.2], "spread": [3.6, 2.9, 2.5]}, "other_reactions": [{"equation": "N–H* + HfCp(NMe₂)₃ → N–Hf(NMe₂)₃* + CpH", "doubts": ["Some of these results are doubtful; see the notes after them."], "r²SCAN+rVV10": {"reaction_energy_with_the_by_product_in_the_gas_eV": -0.12}, "notes_on_the_results": {"doubts": ["On its path the molecule comes near its periodic image, so the values include that contact."]}}, {"equation": "HfCp(NMe₂)₃ → HfC₁₁H₂₃N₃*, with new covalent bonds", "no_result": "DFT followed it, but its top, its product or its rate was unsound, so its values are left out. As calculated it wasn't clearly faster than those that are given, though it might be."}], "notes_on_the_results": {"doubts": ["The search for poses also met a reacted state at about -1.5 eV in r²SCAN+rVV10, below the bound molecule and every product on the surface that is given. No path to it is given, so the molecule may be held more firmly than these values and rates suggest."]}}}, "comparison": {"about": "These are calculated steps on ideal slabs, and no forecast of whether or where a film grows, even where the methods agree. A rule that we built on such steps called 22 of 50 published cases of selective deposition rightly (44%), where always saying “no selectivity” gets 25. What follows comes from the same states as the rates above. The precursor's uptake is how often an empty site gains it for at least a second. Where the bound molecule stays that long, every collision is assumed to count, less any that a calculated saddle before that state turns back. Otherwise it's the collisions times the chance of its likeliest reaction that leaves its central atom there. It has a range where a product can fall back or carry that atom off, or where the whole molecule, if it ignored its neighbours, would fill most sites but leaves within a second, as the further step that uses that state up takes a second or no time. Where r²SCAN+rVV10 has a by-product leave within that second, its calculated exit is the further step, and gives no range.", "log10_of_the_precursor's_uptake_on_W(110)_over_that_on_Si₃N₄": {"r²SCAN+rVV10": [2.6, 3.7, 4.4], "rev-vdW-DF2": [4.7, 5.4, 5.8], "optB88-vdW": [1.1, 2.4, 3.3], "spread": [3.6, 3.0, 2.5]}, "at_250_C": "By r²SCAN+rVV10, on W(110) the precursor binds by 4.5 eV and stays, and is assumed to be taken up at every collision, which is an upper limit, as any barrier on its way in is left out. On W(110) its bound state already has a bond far longer than in the gas, and so is partly reacted. On Si₃N₄ the precursor is taken up by reacting (N–H* + HfCp(NMe₂)₃ → N–Hf(C₅H₅)(NMe₂)₂* + HNMe₂), at about 10^0 s⁻¹. On Si₃N₄ a reaction whose path wasn't found could be faster. Its calculated uptake is at least tenfold faster on W(110) by all 3 methods. It's over 1 s⁻¹ on both by r²SCAN+rVV10 and optB88-vdW."}, "run_times": {"about": "Measured hours of all the calculations that this pair draws on, most of which other records share. A card is a GPU.", "programs": ["dft", "dft", "PET-MAD-S 1.6.0", "simple-dftd3 1.7"], "r²SCAN+rVV10": {"core_hours": 675.17, "card_hours": 0.26}, "rev-vdW-DF2": {"core_hours": 34.11}, "optB88-vdW": {"core_hours": 35.28}, "HSE06-D3(BJ)": {"core_hours": 1.11, "card_hours": 0.06}, "ωB97M-V": {"core_hours": 2.22, "card_hours": 0.1}, "searches, and other runs": {"core_hours": 157.4, "card_hours": 0.07}}}